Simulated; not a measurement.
{"formula": "CuSiO3·H2O", "space_group": "R-3", "property": "the elastic constants, and the bulk, shear and Young's moduli", "method": {"name": "small strains, starting from the crystal as relaxed in RPBE", "program": "our DFT code", "run_in": "RPBE", "as_run": ["Our DFT code strained the relaxed crystal, in RPBE."], "in_general": "The cell is strained slightly along each independent direction, its atoms are relaxed, and the elastic constants are read from the stresses, in the ground state's own method and magnetic order. The moduli are Hill's means for a dense polycrystal at 0 K. They say how a perfect crystal gives at first, and nothing of when it yields or breaks. Our DFT code, VASP or ABINIT gives the forces and stresses, and our own scripts fit the constants to them. Outside our DFT code they also relax the atoms, and they correct VASP's stress for its cutoff."}, "notes": ["Our DFT code strained the relaxed crystal, in RPBE."], "values": {"bulk_modulus_in_GPa": 80, "shear_modulus_in_GPa": 36, "Young's_modulus_in_GPa": 95}, "structure": {"cell": {"a": 14.945, "c": 7.961}, "sites": [["Cu", "18f", 0.0069, 0.4071, 0.4377], ["H", "18f", 0.0271, 0.1477, 0.9567], ["H", "18f", 0.0568, 0.8918, 0.1923], ["Si", "18f", 0.0417, 0.8246, 0.5412], ["O", "18f", 0.0181, 0.7198, 0.4361], ["O", "18f", 0.0433, 0.8673, 0.076], ["O", "18f", 0.0643, 0.5594, 0.3806], ["O", "18f", 0.0709, 0.1803, 0.4208]], "relaxed_in": "RPBE", "starting_structure": "a measured one from the Crystallography Open Database"}, "notes_on_the_results": {"notes": ["Elastic constants in GPa (atoms relaxed under strains of about 1%, x along a and y in the plane of a and b): C₁₁ = 128, C₁₂ = 57.6, C₁₃ = 51.6, C₃₃ = 142, C₄₄ = 36.5, C₁₄ = 7.1, C₁₅ = 5.4.", "A polycrystal, by Hill's mean: bulk modulus 79.9 GPa, shear modulus 36.4 GPa, Young's modulus 94.8 GPa, Poisson's ratio 0.30."]}, "run_times": {"this_calculation": ["Our DFT code, RPBE relaxation in a fixed cell for the elastic constants, 5 runs (96 atoms, 54 k-points, spin-polarised): from 39 s (1 step) to 5.9 min (6 steps) on 16 vCPUs (AMD EPYC), summing to 20 min.", "Our DFT code, RPBE single point for the elastic constants (96 atoms, 54 k-points, spin-polarised): 23 s on 16 vCPUs (AMD EPYC).", "Together these used 5.3 vCPU-hours."]}}